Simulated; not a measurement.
{"formula": "Ti2Au3Al", "space_group": "P2/m", "property": "magnetic ground state among collinear orders", "method": {"name": "r²SCAN", "program": "dft", "known_error": "On metals with no moment on V to Ni or in an f shell in our tests, it told rightly whether a magnet has a net moment or is an antiferromagnet in 4 of 7, gave moments to 7 of 18 that have no magnetic order, and made weak magnets' moments several times too large. Its competing phases and elements may have used any of our builds. Put on one zero, their energies agreed within 0.13 meV per atom in nine of ten, but about one magnetic run in fifty ended in another state."}, "notes": ["The moments are spins alone, and a site's is that within a sphere whose radius is about 0.4 of its atom's shortest bond.", "A label such as Ti1 counts that element's sites, in the structure's order.", "The values with spin–orbit coupling rest on a further run, with no atom moved and the spins started along c. All the others leave it out.", "r²SCAN can give a metal moments that are too large, or that the real one lacks, and can choose the wrong order."], "caution": "Some of these results are doubtful; see the notes after them.", "values": {"magnetic_order": "antiferromagnetic", "kind_of_order_is_decided_in_this_method": false, "net_moment_μB_per_formula_unit": 0.0, "site_moments_μB": {"Ti1": [1.05, -1.05], "Ti4": [0.04, -0.04], "Ti3": [0.62, -0.62], "Ti2": [0.82, -0.82]}, "with_spin_orbit": {"sizes_of_spin_moments_μB": {"Ti": {"from": 0.07, "to": 1.04}}}, "without_it_on_the_same_k_points": {"sizes_of_spin_moments_μB": {"Ti": {"from": 0.07, "to": 1.06}}}, "list_of_orders": [{"order": "parallel spins", "energy_meV_per_magnetic_atom": 0}, {"order": "spins opposed in none of the Ti–Ti pairs at 3.08 Å, none at 3.28 Å and all at 6.77 Å", "energy_meV_per_magnetic_atom": 2.2}, {"order": "the ground state's order (spins opposed in 1/4 of the Ti–Ti pairs at 3.08 Å, 1/4 at 3.28 Å and none at 6.77 Å)", "energy_meV_per_magnetic_atom": 22}, {"order": "spins opposed in none of the Ti–Ti pairs at 3.08 Å, all at 3.28 Å and none at 6.77 Å", "energy_meV_per_magnetic_atom": 23}]}, "structure": {"cell": {"a": 7.079, "b": 6.786, "c": 8.793, "beta": 108.6}, "sites": [["Ti", "2m", 0.0084, 0, 0.231], ["Ti", "2m", 0.3104, 0, 0.0814], ["Ti", "2m", 0.3461, 0, 0.5755], ["Ti", "2n", 0.0047, 0.5, 0.7374], ["Au", "2i", 0, 0.2879, 0], ["Au", "2k", 0, 0.2237, 0.5], ["Au", "4o", 0.3425, 0.2785, 0.3328], ["Au", "4o", 0.3437, 0.2552, 0.832], ["Al", "2n", 0.3157, 0.5, 0.5801], ["Al", "2n", 0.335, 0.5, 0.0759]], "relaxed_in": "r²SCAN", "starting_structure": "a calculated one from the Alexandria database"}, "ground_state": {"method": "r²SCAN", "program": "dft", "energy_above_hull_meV_per_atom": 76}, "notes_on_the_results": {"notes": ["By their coarse meshes of k-points, the list's energies can be several meV off.", "The crystal's relaxation began in space group Cmmm with 12 atoms in the primitive cell, and didn't keep that symmetry.", "The magnetic order is undecided, since the lowest states are too close to rank with confidence. One of them has a net moment of 1.6 μB per formula unit, and the values are for another. Spins are parallel out to 3.22 Å, and opposed in all of the Ti2–Ti2 pairs at 3.42 Å and in all of the Ti1–Ti3 pairs at 3.45 Å. The spins form (1 0 −1) layers 2.9 to 3.5 Å apart, two up and two down.", "This is the lowest state found from 15 collinear starts. The list's distances and energies, per magnetic atom, are from rougher runs with fewer k-points, on the structure relaxed from parallel spins. With the two compared states relaxed and with the full k-points, this state lies 1.4 meV per magnetic atom below parallel spins. The list leaves out further states, from +25 up. The atoms that count as magnetic here are 3/4 of the Ti.", "This order ends lower than in the list, after a relaxation that shifts atoms by up to 0.32 Å."]}}